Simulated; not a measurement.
{"formula": "C6H4N2O7U", "space_group": "C2", "property": "band gap", "method": {"name": "HSE06, without phonons or spin–orbit coupling, but for the values that name the coupling", "program": "dft"}, "notes": ["The change that spin–orbit coupling makes to the gap is from HSE06 made self-consistent with it.", "Coordinates of k are in the reciprocal axes of the conventional cell.", "The remaining notes are on the crystal's structure and ground state.", "Another structure of this formula may hold other molecules, as an isomer does, and then isn't a form of the same compound."], "caution": "The crystal's structure or ground state is in some doubt; see the notes after the results.", "values": {"band_gap_eV": 4.16, "gap_type": "direct", "valence_top_at": "zone-boundary point k = (0, 1, 0.5)", "conduction_bottom_at": "zone-boundary point k = (0, 1, 0.5)", "least_direct_gap_eV": 4.16, "band_gap_with_spin_orbit_eV": 4.0, "least_direct_gap_with_spin_orbit_eV": 4.0}, "structure": {"cell": {"a": 9.095, "b": 11.585, "c": 9.787, "beta": 102.59}, "sites": [["U", "4c", 0.2278, -0.001, 0.3372], ["C", "4c", 0.1699, 0.7157, 0.8358], ["C", "4c", 0.1817, 0.7729, 0.5308], ["C", "4c", 0.2016, 0.5405, 0.2881], ["C", "4c", 0.2077, 0.5151, 0.1501], ["C", "4c", 0.2172, 0.8311, 0.7866], ["C", "4c", 0.223, 0.8565, 0.6487], ["O", "4c", 0.0433, 0.0453, 0.342], ["O", "4c", 0.0507, 0.7121, 0.8764], ["O", "4c", 0.0873, 0.4499, 0.66], ["O", "4c", 0.1392, 0.8881, 0.1297], ["O", "4c", 0.1626, 0.8134, 0.409], ["O", "4c", 0.1646, 0.6681, 0.5555], ["O", "4c", 0.2384, 0.1321, 0.1609], ["N", "4c", 0.2407, 0.4623, 0.3885], ["N", "4c", 0.2474, 0.9125, 0.8859], ["H", "4c", 0.0683, 0.8223, 0.1229], ["H", "4c", 0.1809, 0.8928, 0.0443], ["H", "4c", 0.1672, 0.6249, 0.3166], ["H", "4c", 0.1774, 0.5794, 0.0682]], "relaxed_in": "r²SCAN+rVV10", "starting_structure": "a measured one from the Crystallography Open Database"}, "ground_state": {"method": "r²SCAN+rVV10", "program": "dft", "energy_above_hull_meV_per_atom": 192, "band_gap_eV": 2.53, "band_gap_with_spin_orbit_eV": 2.27, "magnetic_order": "none"}, "notes_on_the_results": {"notes": ["The valence bands are as high at the zone-boundary point k = (0, 1, 0), to within 0.01 eV.", "A uranyl group also absorbs light from about 2.5 eV (Skrodzki et al., 2018, Sci. Rep. 8, 11629), by an excitation within the group, which a band gap leaves out.", "The remaining notes are on the crystal's structure and ground state.", "Another structure of this formula, a measured one (COD 4503522) in space group P2_12_12_1, lies 25 meV per atom below the crystal."]}, "run_times": {"this_property": ["HSE06 single point with band energies, 2 runs (40 atoms): 2.2 min (8 k-points, bands at 3 k-points) and 5.5 min (18 k-points, bands at 7 k-points) on 16 vCPUs (AMD EPYC).", "HSE06+SOC single point with band energies (40 atoms, 8 k-points, bands at 3 k-points): 8.1 min on 32 vCPUs (AMD EPYC).", "Together these used 6.3 vCPU-hours."]}}